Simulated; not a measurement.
{"formula": "RbLiAc2S4", "space_group": "Cmcm", "property": "Bader charges", "method": {"name": "r²SCAN+rVV10, with Bader's analysis of the density", "program": "our DFT code", "known_error": "In our tests on over 100 crystals, our DFT code's and VASP's mean charges of an element differed by 0.01 e in the median, and by about 0.3 e at most, in perchlorates, where our DFT code's match a calculation with all the electrons."}, "notes": ["Sites are numbered by element in the order of the structure's list, and are given only where an element's atoms differ by 0.05 e or more.", "A Bader charge is not an oxidation state: in a salt it's usually smaller, and in an alloy it also counts how the atoms share the space.", "Our own script averages the atoms' charges, and gives any maximum of the density on a bond between two like atoms of a non-metal or metalloid to those atoms.", "The values leave out spin–orbit coupling.", "The remaining notes are on the crystal's structure and ground state.", "The gap in r²SCAN+rVV10 is typically 20 to 30% too narrow, by our tests."], "structure": {"cell": {"a": 4.367, "b": 14.518, "c": 14.778}, "sites": [["Rb", "4c", 0, 0.1058, 0.25], ["Li", "4c", 0, 0.8329, 0.25], ["Ac", "8f", 0, 0.3665, 0.06], ["S", "4a", 0, 0, 0], ["S", "4c", 0, 0.4214, 0.25], ["S", "8f", 0, 0.2603, 0.6127]], "relaxed_in": "r²SCAN+rVV10", "starting_structure": "a calculated one from the Alexandria database"}, "values": {"mean_charges_e": {"Rb": 0.83, "Li": 0.88, "Ac": 2.06, "S": -1.46}, "charges_of_unlike_sites_e": {"S1": -1.44, "S2": -1.5, "S3": -1.45}, "mean_basin_volumes_Å3": {"Rb": 29.8, "Li": 3.6, "Ac": 25.1, "S": 37.7}}, "ground_state": {"method": "r²SCAN+rVV10", "program": "our DFT code", "energy_above_hull_meV_per_atom": 26, "magnetic_order": "none"}, "run_times": {"this_property": ["Our DFT code, r²SCAN+rVV10 single point with Bader charges (16 atoms, 80 k-points): 60 s on 4 vCPUs (Intel Xeon)."]}}